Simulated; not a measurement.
{"formula": "Y3Mg3Cu2Ga", "space_group": "P-62m", "property": "electric field gradients and quadrupole couplings", "method": {"name": "r²SCAN", "program": "dft", "known_error": "In our tests on 74 crystals, 83 quadrupole couplings of various elements lay typically 10% from the measured ones, and within 25% four times in five, though small ones can be far off."}, "notes": ["The gradients are for atoms at rest. Vzz is the tensor's principal value of largest size. A coupling is the size of eQVzz/h, for the isotope's tabulated quadrupole moment Q (Stone, IAEA, INDC(NDS)-0833, 2021)."], "caution": "Some of these results are doubtful; see the notes after them.", "values": {"sites": {"Y": {"Vzz_1e21_V_per_m2": 3.12, "asymmetry": 0.16}, "Mg": {"Vzz_1e21_V_per_m2": 0.62, "asymmetry": 0.06, "isotope": "25Mg", "quadrupole_coupling_size_MHz": 2.96, "highest_NQR_line_MHz": 0.888}, "Cu": {"Vzz_1e21_V_per_m2": 2.88, "asymmetry": 0.0, "Vzz_axis": "along c", "isotope": "63Cu", "quadrupole_coupling_size_MHz": 15.3, "highest_NQR_line_MHz": 7.66}, "Ga": {"Vzz_1e21_V_per_m2": null}}}, "structure": {"cell": {"a": 7.451, "c": 4.095}, "sites": [["Y", "3f", 0.4166, 0, 0], ["Mg", "3g", 0.7533, 0, 0.5], ["Cu", "2d", "1/3", "2/3", 0.5], ["Ga", "1a", 0, 0, 0]], "relaxed_in": "r²SCAN", "starting_structure": "a calculated one from the Open Quantum Materials Database"}, "ground_state": {"method": "r²SCAN", "program": "dft", "energy_above_hull_meV_per_atom": 61, "magnetic_order": "none"}, "notes_on_the_results": {"notes": ["In 10²¹ V/m², Vzz comes out as +0.32 (asymmetry 0.00) at Ga. That isn't given as a value, since it changes much with the k-points.", "By Löwdin's projections, Cu's d orbitals hold 9.73 electrons, and dxy + dx²−y² − (dxz + dyz)/2 − dz² is +0.02, with z along the axis of Vzz. These counts move charge from anions to cations, so they compare only between sites with like neighbours, and to about 0.03 electron. A positive imbalance makes Vzz more positive, but uneven p orbitals, which aren't counted, often outweigh it.", "At Y and Mg, a coarser mesh of k-points may change the gradient by up to a quarter, or by 0.04 × 10²¹ V/m² where it is small."]}, "run_times": {"this_property": ["r²SCAN single point with electric field gradients (9 atoms, 2,420 k-points): 19 s on 16 vCPUs (AMD EPYC).", "r²SCAN single point with electric field gradients (9 atoms, 1,296 k-points): 39 s on 4 vCPUs (AMD EPYC).", "r²SCAN single point (9 atoms, 588 k-points): 32 s on 4 vCPUs (AMD EPYC).", "Together these used 9.8 vCPU-minutes."]}}